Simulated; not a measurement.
{"formula": "TiO(SO4)", "space_group": "Pnma", "property": "Bader charges", "method": {"name": "r²SCAN, with Bader's analysis of the density", "program": "our DFT code", "known_error": "In our tests on over 100 crystals, our DFT code's and VASP's mean charges of an element differed by 0.01 e in the median, and by about 0.3 e at most, in perchlorates, where our DFT code's match a calculation with all the electrons."}, "notes": ["Sites are numbered by element in the order of the structure's list, and are given only where an element's atoms differ by 0.05 e or more.", "A Bader charge is not an oxidation state: in a salt it's usually smaller, and in an alloy it also counts how the atoms share the space.", "Our own script averages the atoms' charges, and gives any maximum of the density on a bond between two like atoms of a non-metal or metalloid to those atoms.", "The remaining notes are on the crystal's structure and ground state.", "A real form can lie above another if it is made at high pressure or temperature. DFT can also misrank two forms, as r²SCAN puts rutile above anatase, and hcp Co above bcc.", "The gap in r²SCAN is typically 20 to 30% too narrow, by our tests."], "caution": "The crystal's structure or ground state is in some doubt; see the notes after the results.", "structure": {"cell": {"a": 11.115, "b": 5.254, "c": 6.585}, "sites": [["Ti", "4c", 0.0563, 0.25, 0.1564], ["S", "4c", 0.3449, 0.25, 0.9768], ["O", "4a", 0, 0, 0], ["O", "4c", 0.2146, 0.25, 0.0205], ["O", "4c", 0.4081, 0.25, 0.1741], ["O", "8d", 0.1257, 0.5189, 0.3641]], "relaxed_in": "r²SCAN", "starting_structure": "a measured one from the Crystallography Open Database"}, "values": {"mean_charges_e": {"Ti": 2.42, "S": 4.18, "O": -1.32}, "charges_of_unlike_sites_e": {"O1": -1.0, "O2": -1.38, "O3": -1.38, "O4": -1.41}, "mean_basin_volumes_Å3": {"Ti": 7.0, "S": 3.4, "O": 15.8}}, "ground_state": {"method": "r²SCAN", "program": "our DFT code", "energy_above_hull_meV_per_atom": 6, "magnetic_order": "none"}, "notes_on_the_results": {"notes": ["The basins leave out 7% of the cell, where the density is under 0.001 electrons per bohr³.", "The remaining notes are on the crystal's structure and ground state.", "Its volume ends 6% larger than in the measured structure from which it began, which is beyond the usual error.", "The crystal lies 6 meV per atom above another structure of this formula, one from the Materials Project in space group C2/c."]}, "run_times": {"this_property": ["Our DFT code, r²SCAN single point with Bader charges (28 atoms, 108 k-points): 13 s on 16 vCPUs (AMD EPYC)."]}}